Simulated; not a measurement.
{"formula": "RbAg2IrCl8", "space_group": "P-1", "property": "Mössbauer parameters", "of": {"nucleus": "193Ir"}, "method": {"name": "r²SCAN+rVV10", "program": "dft", "known_error": "These runs use the DFT code's usual PAW data, as the ground state did."}, "notes": ["The hyperfine field rests on the calculated magnetic order, leaves out its orbital and dipolar parts, which can be as large, and isn't given as a value. It has hardly been tested at this nucleus, and may be several times off.", "Spin–orbit coupling is left out, which can move the gradients at and beside Ir. In our tests it moved some heavy elements' by next to nothing, and Bi's in Bi₂Se₃ by over half.", "The gradients are those of the magnetic state, whose order, uneven filling of the orbitals or slight distortion can give a site a gradient or an asymmetry that the structure's symmetry forbids.", "The gradient at Ir depends on how its open d shell is filled, which spin–orbit coupling, left out here, can change. In our tests on four salts of Fe with nearly degenerate d orbitals, the splittings were mostly 1.6 to 3 times too large.", "The remaining notes are on the crystal's structure and ground state.", "Without a U, r²SCAN+rVV10 can turn an insulating oxide or halide with moments into a metal.", "The magnetic orders were compared without spin–orbit coupling, which is strong on Ir, and can change which is lowest.", "r²SCAN+rVV10 can give a metal moments that are too large, or that the real one lacks, and can choose the wrong order."], "caution": "The crystal's structure or ground state is in some doubt; see the notes after the results.", "structure": {"cell": {"a": 6.268, "b": 6.226, "c": 7.847, "alpha": 77.23, "beta": 84.95, "gamma": 86.08}, "sites": [["Rb", "1a", 0, 0, 0], ["Ag", "2i", 0.466, 0.5316, 0.2258], ["Ir", "1g", 0, 0.5, 0.5], ["Cl", "2i", 0.0544, 0.5464, 0.7801], ["Cl", "2i", 0.1928, 0.8099, 0.3769], ["Cl", "2i", 0.317, 0.2851, 0.5081], ["Cl", "2i", 0.4869, 0.2168, 0.0652]], "relaxed_in": "r²SCAN+rVV10", "starting_structure": "a calculated one from the Alexandria database"}, "values": {"sites": {"Ir": {"isomer_shift_mm_per_s": -1.21, "quadrupole_splitting_mm_per_s": -2.03, "Vzz_1e21_V_per_m2": -12.5, "asymmetry": 0.55, "Vzz_axis": "at 73° to its shortest bond (to Cl)", "contact_hyperfine_field_T": null}}}, "ground_state": {"method": "r²SCAN+rVV10", "program": "dft", "energy_above_hull_meV_per_atom": 45, "magnetic_order": "ferromagnetic"}, "notes_on_the_results": {"notes": ["The parameters are for atoms at rest. Velocities are for the γ ray of 73 keV. The splitting has the sign of eQVzz, for the ground level's tabulated quadrupole moment Q of +751 mb (Stone, IAEA, INDC(NDS)-0833, 2021).", "At Ir the calculation gives a contact hyperfine field of −17.8 T, counted as positive along the crystal's net spin moment.", "By Löwdin's projections in the DFT code, Ir's d orbitals hold 7.46 electrons, and dxy + dx²−y² − (dxz + dyz)/2 − dz² is −0.17, with z along the axis of Vzz. These counts move charge from anions to cations, so they compare only between sites with like neighbours, and to about 0.03 electron. A positive imbalance makes Vzz more positive, but uneven p orbitals, which aren't counted, often outweigh it.", "The isomer shift is against Ir metal, from the density at the nucleus by a straight line that is fitted to the measured shifts of 7 sites. So few sites make the known error itself unsure, and five of them are complex ions, which we calculated in salts of our own choice.", "The remaining notes are on the crystal's structure and ground state.", "The crystal's relaxation moved far from the starting structure."]}, "run_times": {"this_property": ["r²SCAN+rVV10 single point with electric field gradients (12 atoms, 630 k-points, spin-polarised): 2.4 min on 16 vCPUs (Intel Xeon).", "r²SCAN+rVV10 single point with electric field gradients on a coarser k-mesh as a check (12 atoms, 320 k-points, spin-polarised): 64 s on 16 vCPUs (Intel Xeon).", "r²SCAN+rVV10 single point (12 atoms, 336 k-points, spin-polarised): 2.9 min on 16 vCPUs (Intel Xeon).", "Together these used 1.7 vCPU-hours."]}}